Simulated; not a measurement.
{"material": "amorphous As₂₆Si₂₃Te₅₁", "family": "infrared chalcogenide glasses", "design": {"base": "Te", "second": "Si", "second_percent": 23, "third": "As", "third_percent": 26, "fourth": null, "fourth_percent": 0}, "nominal_atomic_percent": {"As": 26.0, "Si": 23.0, "Te": 51.0}, "method": "One cell of this glass, which learned potentials quenched from the melt and DFT then relaxed. One cell's values scatter about the glass's. The melts were cooled under a load, which was chosen to bring six trial glasses near their measured densities. So fast a quench leaves more disorder than a real glass has, and the composition may really crystallise or unmix. VASP then calculated the cells in r²SCAN+rVV10 at one k-point, without spin. A cell counts as relaxed if no force is over 0.15 eV/Å. A learned potential proposes how the ions follow a strain or a field, and directions in which it slides are pinned. That can leave one cell's modulus a fifth too high. The moduli are Voigt's averages, an upper bound. Neighbours are counted within 0.4 Å of the sum of their covalent radii but not across four-membered rings, and their means are over the atoms. The mean bond length averages each kind of bond's median. The formation energy is from the elements' crystals and molecules, whose runs had their own cutoff and k-meshes, with no correction. The electrons' responses are plain r²SCAN's. The spectrum is of independent electrons on a finer mesh, with the empty bands raised by HSE06's shift. Tauc's line is fitted where α is 100,000 to 400,000 per cm. The index is at 1550 nm, from that spectrum alone. The index leaves out the defects' absorption, below the Tauc gap or under 0.25 eV in r²SCAN. A nearly gapless cell's index can be a fifth from the others'.", "check_against_measurements": {"summary": "Against measurements on chalcogenide films and glasses, this method's mean error, and its root-mean-square error in a change, were: density 3% low and 4% (32 cases, and 1 with no value); Young's modulus 14% low and 20% (32 cases); index 7% high and 11% (18 cases); dielectric constant κ 4% high and 24% (8 cases, and 2 with no value); Tauc gap 22% low and 29% (27 cases). Over amorphous materials of all sorts, they were 1% high and 2% for 50 bond lengths, and 1% high and 13% for 53 coordination numbers. Between like materials the Tauc gap did no better than predicting no change. There were too few cases to judge dielectric constant κ. No formation energy or thermal conductivity was compared.", "properties": {"density": {"bar": "met", "least_change_taken_as_resolved": "10%"}, "Young's modulus": {"bar": "missed, with an error in a change of 20%, against a bar of 13% and 44% for predicting no change", "least_change_taken_as_resolved": "22%"}, "refractive index": {"bar": "missed, with an error in a change of 11%, against a bar of 3.5% and 22% for predicting no change", "least_change_taken_as_resolved": "13%"}, "mean bond length": {"bar": "missed, with an error in a change of 2.7% among films, against a bar of 2% and 22% for predicting no change", "least_change_taken_as_resolved": "4%"}, "mean coordination number": {"bar": "missed, with an error in a change of 13% (15% among films), against a bar of 10% and 69% for predicting no change", "least_change_taken_as_resolved": "17%"}}, "failed": {"Tauc gap, between like materials": "an error in a change of 29%, against a bar of 9% and 24% for predicting no change"}}, "atoms_in_the_cell": {"As": 26, "Si": 23, "Te": 51}, "density_g_per_cm3": 4.58, "youngs_modulus_gpa": 17.758, "mean_coordination": 2.74, "mean_bond_length_angstrom": 2.536, "formation_energy_ev_per_atom": 0.045, "static_dielectric_constant": 12.663, "refractive_index": 3.26, "tauc_gap_ev": 0.971, "bulk_modulus_gpa": 14.632, "shear_modulus_gpa": 6.842, "electronic_dielectric_constant": 9.712, "hse06_gap_between_levels_at_gamma_ev": 0.837, "failures": [], "structure_from_the_learned_potential": {"cubic_cell_side_angstrom": 14.855, "positions_angstrom": {"As": [[10.351, 9.405, 7.907], [7.904, 7.039, 6.37], [11.557, 6.167, 6.101], [0.831, 10.001, 4.631], [5.364, 3.267, 6.071], [8.406, 0.857, 2.488], [11.834, 0.626, 1.03], [12.996, 8.066, 5.363], [13.304, 11.731, 6.906], [2.719, 14.316, 1.505], [1.605, 13.483, 14.363], [6.469, 0.398, 3.984], [9.944, 6.994, 7.799], [2.628, 14.35, 12.188], [8.571, 11.815, 5.528], [9.272, 2.851, 8.843], [14.125, 12.498, 2.792], [3.959, 1.731, 7.412], [1.665, 11.991, 3.31], [8.079, 6.185, 1.152], [0.197, 4.851, 1.408], [10.709, 7.579, 11.535], [2.516, 3.472, 8.394], [14.468, 14.651, 3.928], [11.431, 13.017, 0.948], [12.449, 8.409, 13.077]], "Si": [[7.679, 14.084, 0.908], [2.818, 8.681, 4.635], [1.576, 6.744, 1.844], [6.949, 2.282, 1.173], [6.785, 12.919, 4.41], [2.07, 1.845, 12.056], [4.151, 10.501, 11.556], [3.401, 3.171, 10.579], [2.792, 11.407, 14.329], [0.598, 2.154, 8.915], [0.856, 0.73, 2.146], [11.462, 9.212, 9.979], [2.24, 10.449, 1.588], [6.423, 11.199, 8.697], [12.327, 0.579, 3.341], [12.645, 9.463, 7.254], [10.012, 4.1, 10.757], [9.72, 0.956, 10.27], [2.281, 5.072, 13.611], [12.7, 11.764, 4.582], [5.58, 10.326, 6.668], [7.182, 3.614, 9.718], [11.396, 10.54, 13.168]], "Te": [[7.437, 1.659, 6.055], [11.425, 9.654, 3.986], [0.253, 8.856, 1.354], [7.951, 5.533, 11.179], [10.909, 13.617, 4.427], [5.057, 3.362, 2.46], [4.297, 12.192, 9.652], [11.154, 4.048, 1.832], [4.261, 9.321, 2.643], [6.02, 4.992, 7.964], [7.406, 9.504, 5.09], [3.909, 8.473, 6.927], [7.528, 9.729, 10.422], [11.689, 14.541, 9.242], [7.932, 14.208, 10.822], [6.321, 5.699, 3.158], [6.925, 7.924, 14.562], [2.452, 0.793, 5.487], [13.148, 12.115, 14.049], [14.654, 5.394, 13.752], [5.61, 1.92, 10.709], [11.089, 8.049, 0.446], [2.806, 2.698, 14.316], [5.244, 11.433, 13.666], [10.782, 11.443, 10.895], [9.36, 5.887, 4.553], [14.186, 1.368, 0.205], [13.714, 3.277, 7.503], [4.583, 12.378, 5.586], [13.887, 8.826, 9.374], [12.306, 0.975, 6.925], [10.427, 2.197, 12.369], [1.501, 2.706, 3.646], [8.138, 12.909, 8.019], [9.442, 13.5, 14.045], [12.966, 5.999, 2.46], [2.984, 5.571, 11.26], [9.23, 10.057, 14.541], [5.167, 8.327, 10.778], [2.08, 6.293, 4.28], [7.871, 4.015, 14.486], [1.843, 9.987, 12.455], [1.021, 11.195, 6.922], [0.595, 13.411, 10.841], [14.619, 2.456, 11.268], [3.541, 6.65, 0.269], [6.771, 12.017, 2.033], [5.922, 0.529, 14.506], [12.035, 5.595, 10.459], [11.386, 2.712, 4.293], [1.091, 14.558, 8.387]]}}, "structure_relaxed_by_dft": {"cubic_cell_side_angstrom": 14.888, "positions_angstrom": {"As": [[10.268, 9.535, 7.934], [7.821, 7.144, 6.332], [11.508, 6.269, 6.277], [0.763, 9.916, 4.589], [5.22, 3.238, 6.044], [8.546, 0.916, 2.434], [11.839, 0.637, 1.087], [12.965, 8.115, 5.457], [13.352, 11.825, 6.89], [2.715, 14.437, 1.368], [1.504, 13.564, 14.352], [6.53, 0.493, 3.843], [9.822, 7.127, 7.882], [2.594, 14.353, 12.167], [8.626, 11.923, 5.58], [9.195, 2.734, 8.883], [14.141, 12.598, 2.804], [3.981, 1.63, 7.471], [1.591, 11.966, 3.386], [8.346, 6.356, 1.135], [0.385, 4.725, 1.466], [10.719, 7.499, 11.554], [2.434, 3.372, 8.32], [14.506, 14.713, 4.03], [11.416, 13.021, 1.025], [12.628, 8.316, 12.905]], "Si": [[7.788, 14.206, 0.834], [2.852, 8.741, 4.563], [1.699, 6.703, 1.782], [7.164, 2.411, 1.115], [6.876, 13.058, 4.376], [1.99, 1.805, 12.053], [4.036, 10.491, 11.552], [3.248, 3.171, 10.538], [2.691, 11.506, 14.349], [0.52, 2.046, 8.878], [0.869, 0.713, 2.207], [11.333, 9.237, 10.037], [2.198, 10.542, 1.578], [6.337, 11.211, 8.675], [12.359, 0.573, 3.408], [12.594, 9.596, 7.291], [9.977, 4.045, 10.741], [9.528, 0.895, 10.414], [2.177, 5.134, 13.541], [12.733, 11.814, 4.575], [5.604, 10.418, 6.59], [7.125, 3.641, 9.662], [11.487, 10.371, 13.303]], "Te": [[7.42, 1.816, 5.91], [11.461, 9.693, 3.981], [0.317, 8.802, 1.409], [7.952, 5.55, 11.107], [10.893, 13.632, 4.439], [5.266, 3.576, 2.312], [4.147, 12.125, 9.586], [11.306, 4.104, 2.108], [4.274, 9.49, 2.588], [6.018, 5.0, 7.851], [7.459, 9.597, 5.044], [3.901, 8.596, 6.875], [7.389, 9.661, 10.373], [11.577, 14.54, 9.507], [7.748, 14.177, 10.991], [6.441, 5.978, 2.963], [7.562, 8.26, 14.299], [2.768, 0.694, 5.354], [13.182, 11.949, 14.258], [14.554, 5.366, 13.911], [5.499, 2.035, 10.726], [11.757, 7.637, 0.408], [2.721, 2.767, 14.288], [5.138, 11.479, 13.619], [10.494, 11.317, 11.224], [9.405, 5.988, 4.619], [14.193, 1.376, 0.294], [13.614, 3.138, 7.496], [4.651, 12.509, 5.523], [13.794, 9.077, 9.458], [12.172, 0.798, 7.094], [10.282, 2.21, 12.476], [1.71, 2.697, 3.638], [8.091, 12.926, 8.121], [9.534, 13.478, 14.038], [13.364, 5.756, 2.912], [2.72, 5.578, 11.143], [9.776, 9.724, 0.365], [5.045, 8.272, 10.856], [2.353, 6.293, 4.197], [8.219, 4.207, 14.54], [1.739, 10.017, 12.503], [0.975, 11.012, 6.969], [0.498, 13.454, 10.854], [14.568, 2.377, 11.234], [3.555, 6.711, 0.073], [6.885, 12.14, 1.988], [6.117, 0.716, 14.433], [12.007, 5.533, 10.384], [11.296, 2.612, 4.465], [1.08, 14.49, 8.389]]}}, "run_times": ["melt and quench on a learned NEP in LAMMPS, and an anneal on PET-MAD-S 1.6, 6 runs (100 atoms): 979 to 1,030 s each on 4 vCPUs (AMD EPYC).", "r²SCAN+rVV10 relaxation in VASP, 6 runs (100 atoms): 479 to 1,575 s each on 16 vCPUs (AMD EPYC, Intel Xeon).", "r²SCAN response to a field in VASP, 3 runs (100 atoms): 1,341 to 1,469 s each on 16 vCPUs (Intel Xeon).", "r²SCAN+rVV10 force constants in VASP, 3 runs (100 atoms): 758 to 871 s each on 16 vCPUs (AMD EPYC).", "r²SCAN+rVV10 elastic constants in VASP, 6 runs (100 atoms): 931 to 1,428 s each on 16 vCPUs (AMD EPYC).", "HSE06 levels in VASP, 4 runs (100 atoms): 158 to 213 s each on 16 vCPUs (AMD EPYC, Intel Xeon).", "r²SCAN optical spectrum in VASP, 4 runs (100 atoms): 677 to 1,298 s each on 16 vCPUs (AMD EPYC).", "r²SCAN response to a field in VASP, with no result: 10,330 s on 16 vCPUs (AMD EPYC)."]}